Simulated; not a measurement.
{"film": "amorphous Ga–Zn oxide (Ga:Zn = 1:2)", "defect": "one or two trapped holes", "series": "Trapped holes in amorphous Ga–Zn oxide (Ga:Zn = 1:2), from site to site", "method": "Plane-wave PAW DFT in our DFT code, at the one k-point (¼, ¼, ¼) and at the film's own fixed lattice. r²SCAN found the structures, with the middle of a smooth cutoff at 330 eV in the searches and then at 540 eV. HSE06, DD-PBE0 and HISS are single points at those structures, at 510 eV. DD-PBE0 has 1/ε∞ = 0.302 of exact exchange, by the film's calculated ε∞, and HISS is a double range-separated hybrid. An even number of electrons was relaxed without spin, and then tested for a lower magnetic state in r²SCAN, but not in the hybrids. \"HSE06, relaxed\" is no single point, but has each structure converged again in HSE06. At each charge DFT relaxed starting structures about the site. Where a first round of those gave a form of the wanted sort, with an even number of electrons, a learned potential proposed more. The lowest form of that sort was taken, which needn't be the lowest in the cell. Where hops were searched, it then settled, step by step, into any lower minimum that it reaches with its charge kept, either over less than 0.2 eV or, if that minimum is no hop away, by a way no higher than its lowest hop. The film wasn't annealed about it. No atom comes or goes, and charge 0 is the perfect film. At +2 two O are bonded, as a peroxide. The first starts lay within about 3.5 Å of the chosen O, and were followed wherever they relaxed to. At +1 one hole is trapped, within 4.2 Å of the chosen O, and may lie on other atoms. A single hole counts as trapped if two atoms have at least 0.45 of its spin in r²SCAN, by Hirshfeld's moments. r²SCAN tends to spread a hole, and to distort the film too little about it. It may find none where a hybrid would, and the hybrids' single points may bind one too weakly. That, or a missed form, would make the correlation energy U too low. So a hole was also relaxed in HSE06 directly, with the metals pushed back from one O near the defect, and the spin set there. It began from r²SCAN's lowest minimum, or from the form with no hole, and r²SCAN's starts may include its result. In \"HSE06, relaxed\", levels and comparisons between sites take the lower of the two forms, unless that hole went over 4.2 Å away. Where it's over 0.1 eV the lower, those comparisons leave out the other methods' values that involve this charge, as a film's means always do. They leave out those values in every method where HSE06's hole didn't stay at the defect, and r²SCAN's lies over 0.2 eV above one that spread or went elsewhere. A formation energy has the Fermi level at the same method's conduction edge and has Kumagai and Oba's correction for a charge's images. A level (q/q′) is the Fermi level at which those charges' lowest forms tie. Unless they say otherwise, levels are counted from the same method's conduction edge in the perfect cell, with its atoms at rest, so a positive one is in the band. The valence edge is that cell's highest filled level, and a level under it means that the holes would rather be in the band. Two charges' forms may lie at different places, and what is calculated from both then includes the energy of that move. The edges are from a 2×2×2 mesh through Γ. Electrons that spread over more than a quarter of the atoms are the band's, and give no value. Atoms' charges and spins, lengths and harmonic wavenumbers are r²SCAN's, the last with all but the defect's own atoms held. A free energy adds the ideal gases, those atoms' modes and an O₂'s spin states, less the chosen O's three modes for each O of the film that those atoms include or replace, and no other change in the film's vibrations or edges. To see whether the glass itself had relaxed, each of r²SCAN's forms was undone and relaxed, which can miss a gain. A form one hop away wasn't, and may include one. It's the end of a hop that was recorded, and others may end lower. In, Ga and Zn count as bonded to O, F or N within 2.65, 2.35 and 2.5 Å, and to Cl within 0.35 more. Two anions are bonded within 2.1 Å, or 2.3 with Cl. A metal's count of O leaves out an added O₂. Its bond to O is broken or made if it passes that length by 0.15 Å on both sides. Coordinates are in Å from the middle of the defect's anions, or from the O that has most of a lone hole, as are a form's distances to the chosen site and to other forms. The film's change leaves out any atom that is added or taken out, with its bonds.", "film's_making": "The film is modelled by 7 cubic, periodic and stoichiometric cells of 156 atoms, with no surface and no hydrogen of their own. A learned potential cooled each from a melt, at 30 K/ps from 1,900 to 700 K, at no pressure. Most compositions were cooled more slowly, but those like this one then tend to crystallise. 1 more of this film's cells was dropped for beginning to crystallise. r²SCAN relaxed the cells to zero pressure, though a cube keeps a shear stress of about 1 GPa, and aged them: it put a vacancy (neutral, and +2) or a proton at each O, or a hydride beside each metal atom, relaxed, undid that and relaxed again, and kept any form that was over 0.04 eV lower with no O–O or metal–metal bond. A wider search can still find lower ones. A sputtered or ALD film isn't made so, and its structure may differ.", "known_errors": "At 30 sites of ten such defects in three compositions, r²SCAN's search was repeated with up to twice the starts and other random shakes. Of their 55 forms, 51 kept their energy within 0.05 eV. The other four differed by 0.3 to 0.5 eV (20 to 35% of r²SCAN's mean gap), two each way, so a search can miss a lower form. In cells four times as large, relaxed again in r²SCAN at the lower cutoff and with no new search, 55 formation energies moved by 0.13 eV, and 39 levels by 0.12 (root mean squares; both about 9% of that gap). Those of charged added O, of two holes and of two trapped electrons moved by up to 0.5. One lone hole spread further there. At the same structures, 16 r²SCAN levels differed in VASP by 0.04 eV, and 47 formation energies by 0.08 (root mean squares; 3 and 6% of that gap). From each method's conduction edge, 27 two-electron levels of added O, and of N, F or Cl in an O's place, lay on average 0.60 eV higher in r²SCAN than in the RPA with G₀W₀'s edge, and 0.42 higher in HSE06 (20 and 14% of G₀W₀'s gap). DD-PBE0's and HISS's differed from the RPA's by 2 and 4% of it (root mean squares).", "lab_check": "No energy or level of this defect in an amorphous film was compared with a measurement, so those and their trends with composition are unchecked. We found no sound measured energy of a peroxide of In, Ga or Zn. In crystals, the enthalpies of making Li₂O₂, SrO₂ and BaO₂ from their metals' oxides and O₂ were compared with measured ones, at 298 K and with r²SCAN's harmonic modes. HSE06's were too high by 0.29 eV for each added O (a root mean square; 49% of their size), which misses our bar of 0.2 eV, DD-PBE0's by 49%, HISS's by 41% and r²SCAN's by 27%. HSE06's changes between metals were off by 17% of the measured changes, within our bar of 50%. In crystalline β-Ga₂O₃ a spin resonance is put down to a hole that traps itself on one O, though that is disputed. r²SCAN's search found none there, which is a miss. HSE06's direct relaxation was added after that, and so doesn't count, but traps one, with its level 0.14 eV (3% of the gap) over the valence edge. HSE06's gap of amorphous InGaZnO₄ is 21% under measured ones, and DD-PBE0's and HISS's are 8 to 9% over.", "cell": {"atoms": "Ga24 Zn48 O84", "side_Å": 12.56, "film's_density_g/cm³": 5.14}, "site": "cell 4, site 139, an O that was chosen for having the largest share of its cell's highest filled level in r²SCAN", "that_O_in_the_perfect_film": {"its_metals_(and_how_many_O_each_has)": "Zn at 1.93 Å (4 O), Zn at 1.97 Å (5 O), Zn at 1.98 Å (5 O), Zn at 2.26 Å (5 O)", "Bader_charge_e": -1.29, "electron's_potential_energy_over_the_mean_at_O_eV": 0.56, "atoms_within_3.5_Å_of_it_xyz": "O 0.00 0.00 0.00; Zn 1.06 1.54 -0.49; Zn -1.42 0.54 1.24; Zn -0.50 -1.30 -1.41; Zn 0.69 -1.88 1.05; O 0.02 -0.89 2.64; O 2.57 -1.41 0.67; O 0.15 -2.93 -0.66; O -2.69 1.36 -0.18; O -1.46 -0.20 -2.65; O 0.90 1.76 -2.51; O -2.67 -1.64 -0.78; Ga -2.86 0.09 -1.49; O -0.61 1.88 2.58; O 0.07 3.27 -0.15; Ga 0.69 0.73 3.16; O 3.04 1.34 -0.80; Zn 3.26 -0.68 -0.88; O 2.26 1.20 2.31"}, "cell's_gap_eV": {"r²SCAN": 1.69, "HSE06": 2.92, "DD-PBE0": 4.14, "HISS": 3.82, "HSE06, relaxed": 2.95}, "calculated_static_permittivity_in_the_correction": 10.6, "charges": [{"charge": "+2", "starting_structures": "61, of which 4 shared their charge with a band, or had no bond to hold it", "it_is": "a peroxide ion", "bonds": ["O–O at 1.507 Å"], "its_anions": [{"atom": "O", "its_metals_(and_how_many_O_each_has)": "Ga at 1.90 Å (4 O), Zn at 2.02 Å (4 O), Zn at 2.44 Å (5 O)", "Bader_charge_e": -0.73}, {"atom": "O", "its_metals_(and_how_many_O_each_has)": "Zn at 1.95 Å (5 O), Zn at 1.99 Å (4 O)", "Bader_charge_e": -0.69}], "from_the_chosen_site_Å": 2.21, "film's_change": {"furthest_move": "O by 1.55 Å", "move_over_0.5_Å": "3 O and 5 Zn", "bonds_broken": "5 Zn–O", "bonds_made": "6 Zn–O"}, "atoms_within_3.5_Å_xyz": "O 0.19 -0.12 0.72; O -0.19 0.12 -0.72; Zn 0.90 -1.42 -1.22; Ga 0.94 1.56 1.22; Zn -1.60 -0.72 1.42; Zn -1.48 1.63 -0.56; O -0.39 2.65 0.69; O -2.82 0.44 0.39; O -1.39 -2.55 0.41; O 2.63 -0.56 -1.44; O 2.48 1.97 0.32; Ga 3.36 0.38 -0.07; O 1.46 -3.04 -0.34; O 1.57 1.18 2.89", "its_own_atoms'_wavenumbers_cm⁻¹": [847, 548, 532, 328, 212, 191], "of_which_the_images'_correction_in_r²SCAN_eV": 0.46}, {"charge": "+1", "starting_structures": "12, of which 11 spread the hole over many atoms", "atoms_with_at_least_0.1_of_the_hole's_spin": [{"atom": "O", "its_metals_(and_how_many_O_each_has)": "Zn at 1.94 Å (4 O), Zn at 1.99 Å (4 O), Zn at 2.00 Å (5 O)", "Bader_charge_e": -1.03, "spin": 0.44}, {"atom": "O", "its_metals_(and_how_many_O_each_has)": "Ga at 1.85 Å (4 O), Zn at 1.94 Å (4 O), Zn at 1.97 Å (5 O)", "Bader_charge_e": -1.17, "spin": 0.23, "from_the_first_Å": 2.57}], "from_the_chosen_site_Å": 0.51, "film's_change": {"furthest_move": "Zn by 1.12 Å", "move_over_0.5_Å": "3 Zn and 2 O", "bonds_broken": "4 Zn–O", "bonds_made": "5 Zn–O"}, "of_which_the_images'_correction_in_r²SCAN_eV": 0.08, "the_hole_as_it_relaxed_in_HSE06_directly,_with_that_method's_lengths_and_spins": {"atoms_with_at_least_0.1_of_the_hole's_spin": [{"atom": "O", "its_metals_(and_how_many_O_each_has)": "Zn at 2.02 Å (4 O), Zn at 2.14 Å (5 O), Zn at 2.15 Å (5 O)", "spin": 0.83}], "from_the_chosen_site_Å": 0.26, "from_the_other_charges'_forms_Å": {"+2": 2.4}, "film's_change": {"furthest_move": "O by 0.30 Å", "bonds_broken": "1 Zn–O"}}}], "between_the_charges'_forms_in_r²SCAN_Å": {"+2 and +1": 1.8}, "levels_from_the_conduction_edge_eV": {"(+2/0)": {"HSE06, relaxed": -2.16}, "(+2/+1)": {"HSE06, relaxed": -1.9}, "(+1/0)": {"HSE06, relaxed": -2.42}}, "those_levels_over_the_valence_edge_eV": {"(+2/0)": {"HSE06, relaxed": 0.79}, "(+2/+1)": {"HSE06, relaxed": 1.05}, "(+1/0)": {"HSE06, relaxed": 0.52}}, "correlation_energy_U,_the_second_electron's_level_less_the_first's_eV": {"HSE06, relaxed": -0.53}, "notes": ["At charge +2, the film doesn't go back once the defect is undone, but in r²SCAN stays 0.13 eV over where it began.", "At charge +1, relaxing in HSE06 led to another structure, with a move of 0.8 Å, so that has no value.", "At charge +1, the film doesn't go back once the defect is undone, but in r²SCAN stays 0.78 eV over where it began.", "At charge +1, r²SCAN's search also reached a form that is 0.35 eV lower, but isn't counted, as it spreads its hole over many atoms.", "In r²SCAN the level (+2/0) is under the valence edge, so that charge's holes would rather be in the band."], "note_on_the_runs": "A run of rough relaxations has up to four, with the time of all and the steps of the longest.", "run_times": ["rough r²SCAN relaxations of a search, in our DFT code, 38 runs (156 atoms): 64 to 2,670 s each on 4 vCPUs (AMD EPYC, Intel Xeon).", "relaxations with a learned potential, and not DFT (156 atoms): 6 s on one shared H100.", "r²SCAN relaxation and single point, in our DFT code, 5 runs (156 atoms): 249 to 750 s each on 8 vCPUs (AMD EPYC, Intel Xeon).", "single points in HSE06, DD-PBE0, HISS, with the search for lower states, in our DFT code, 3 runs (156 atoms): 37 to 135 s each on one H100.", "HSE06 relaxation and single point, in our DFT code, 4 runs (156 atoms): 20 to 66 s each on one H100.", "r²SCAN force constants by finite differences, in our DFT code, 2 runs (156 atoms): 216 to 591 s each on 8 vCPUs (AMD EPYC, Intel Xeon).", "single points in r²SCAN, HSE06, DD-PBE0, HISS, with the search for lower states, in our DFT code (156 atoms): 116 s on one H100.", "single points in HSE06, with the search for lower states, in our DFT code (156 atoms): 33 s on one H100."]}